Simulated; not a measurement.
{"formula": "CsPO3", "space_group": "Pnma", "property": "band gap", "method": {"name": "HSE06, without phonons or spin–orbit coupling, but for the values that name the coupling", "program": "dft"}, "notes": ["HSE06's band edges were sought on its k-mesh, at points where the ground state's bands lie at or near their edges, and where its own levels pointed to a narrower gap. So a place that symmetry doesn't fix is usually taken from those bands, and is only rough.", "Coordinates of k are in the reciprocal axes of the conventional cell."], "caution": "The crystal's structure or ground state is in some doubt; see the notes after the results.", "structure": {"cell": {"a": 4.588, "b": 6.522, "c": 13.247}, "sites": [["Cs", "4c", 0.2164, 0.25, 0.0969], ["P", "4c", 0.334, 0.25, 0.8219], ["O", "4c", 0.1724, 0.25, 0.7137], ["O", "8d", 0.2212, 0.5531, 0.3753]], "relaxed_in": "r²SCAN", "starting_structure": "a calculated one from the Materials Cloud three-dimensional crystals database, as copied in the data set Massive Atomic Diversity"}, "values": {"band_gap_eV": 6.65, "gap_type": "indirect", "valence_top_at": "near k = (0.41, 0, 0)", "conduction_bottom_at": "Γ", "least_direct_gap_eV": 6.7, "least_direct_gap_at": "Γ", "band_gap_with_spin_orbit_eV": 6.65}, "ground_state": {"method": "r²SCAN", "program": "dft", "energy_above_hull_meV_per_atom": 13, "band_gap_eV": 5.6, "magnetic_order": "none"}, "notes_on_the_results": {"notes": ["Spin–orbit coupling doesn't change the gap in r²SCAN on this structure, and so is taken not to change HSE06's.", "The remaining notes are on the crystal's structure and ground state.", "The crystal lies 13 meV per atom above another structure of this formula, one from the Materials Project in space group P2_1/c."], "on_the_method": {"known_error": "In our tests on 19 crystals other than halides to which it gave over 6 eV, HSE06 missed the measured gap, mostly an edge of absorption, by 0.65 eV on average, and was usually too narrow."}}, "run_times": {"this_property": ["HSE06 single point with band energies (20 atoms, 18 k-points, bands at 7 k-points): 28 s on 16 vCPUs (AMD EPYC).", "r²SCAN+SOC single point with band energies (20 atoms, 24 k-points, with a search for the band edges over many further k-points): 15 s on 16 vCPUs (AMD EPYC).", "Together these used 11 vCPU-minutes.", "Of these, the runs added for a study of the band edges with spin–orbit coupling (methods run: r²SCAN+SOC) used 4.0 vCPU-minutes.", "A calculation may also rest on runs that weren't added for it."]}}